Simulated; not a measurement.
{"formula": "Zr3WMn8", "space_group": "P1", "property": "orbital make-up of the electronic states", "method": {"name": "r²SCAN, with Löwdin's projections of the states", "program": "our DFT code", "known_error": "In our tests on 61 crystals, our DFT code and VASP agreed within 0.05 eV on a centre and 1 point on a share nine times in ten, but another choice of orbitals often changes a share by 10 to 60% of itself, and typically moves a centre by 0.1 eV, or by 0.3 for an early metal's d and 0.7 for a metal's p."}, "notes": ["Our DFT code projects the states on free atoms' orbitals, made orthogonal by Löwdin's method, and our own script averages over energy, so counts and shares are approximate.", "A shell's centre is the mean energy of the middle 80% of its filled states, over all its element's atoms, and its marks are the means around their 10% and 90% points. Its count includes its share of the bonds, so a formally empty shell has one too.", "Energies are from the Fermi level, and states are counted down to −12 eV, or −17 for Zr 4d and W 5d. A shell may have gaps between its marks, so its centre is a mean and needn't be a level. Weight in a distant band can pull a mark far out, and the centre too.", "Densities of states are of both spins, and are converged to about 5%, except beside narrow peaks and in dips. Those at the Fermi level are averaged over about 0.1 eV, so beside a steep edge they take in its tail.", "The rest of the states lies in shells that aren't named, such as most elements' outer s, or in no orbital, as between the atoms. Most metals' empty p shells aren't projected on, so their neighbours' counts and shares take in part of that weight.", "These states are calculated without spin–orbit coupling, which would split W 5d.", "The remaining notes are on the crystal's structure and ground state.", "A non-collinear magnetic order, of which none was calculated, may be lower.", "r²SCAN can give a metal moments that are too large, or that the real one lacks, and can choose the wrong order.", "r²SCAN's large moments on Mn made several metals' volumes over 5% too large in our tests."], "caution": "The crystal's structure or ground state is in some doubt; see the notes after the results.", "structure": {"cell": {"a": 5.073, "b": 5.11, "c": 8.864, "alpha": 73.61, "beta": 73.61, "gamma": 60.68}, "sites": [["Zr", "1a", 0, 0, 0], ["Zr", "1a", 0.1196, 0.128, 0.6207], ["Zr", "1a", 0.504, 0.5013, 0.4825], ["W", "1a", 0.6223, 0.62, 0.117], ["Mn", "1a", 0.0694, 0.5749, 0.8177], ["Mn", "1a", 0.0874, 0.5533, 0.2987], ["Mn", "1a", 0.0941, 0.0522, 0.2946], ["Mn", "1a", 0.3147, 0.3175, 0.0578], ["Mn", "1a", 0.5702, 0.0746, 0.8144], ["Mn", "1a", 0.5769, 0.5815, 0.814], ["Mn", "1a", 0.5932, 0.0462, 0.3013], ["Mn", "1a", 0.811, 0.8119, 0.5557]], "relaxed_in": "r²SCAN", "starting_structure": "a calculated one from the Alexandria database"}, "values": {"filled_shells": {"Zr 4d": {"electrons_per_atom": 3.3, "centre_eV": -1.86, "lower_mark_eV": -4.2, "upper_mark_eV": -0.4}, "W 5d": {"electrons_per_atom": 5.2, "centre_eV": -1.76, "lower_mark_eV": -4.0, "upper_mark_eV": -0.4}, "Mn 3d": {"electrons_per_atom": 5.7, "centre_eV": -2.82, "lower_mark_eV": -4.2, "upper_mark_eV": -0.9}}, "states_at_the_fermi_level_per_eV_per_atom": 0.86, "mean_states_per_eV_per_atom_in_ranges_from_the_fermi_level": {"−1.5 to 0 eV": 1.04, "−0.3 to 0 eV": 0.83, "0 to 0.3 eV": 0.81, "0 to 1.5 eV": 1.07}, "shares_at_the_fermi_level_percent": {"Mn 3d": 47, "Zr 4d": 25, "W 5d": 12, "the rest": 16}, "states_at_the_fermi_level_per_eV_per_atom_of_its_element": {"Zr 4d": 0.85, "W 5d": 1.25, "Mn 3d": 0.61}}, "ground_state": {"method": "r²SCAN", "program": "our DFT code", "energy_above_hull_meV_per_atom": 90, "magnetic_order": "ferrimagnetic", "kind_of_order_is_decided_in_this_method": false}, "notes_on_the_results": {"notes": ["Within 1.5 eV of the Fermi level the density of states, per eV and atom and averaged over about 0.1 eV, is highest (1.32) at +0.95 eV. Within 1.5 eV of the Fermi level it is lowest (0.78) at +0.10 eV.", "The remaining notes are on the crystal's structure and ground state.", "The crystal's relaxation began in space group R3m with 12 atoms in the primitive cell, and didn't keep that symmetry.", "The magnetic order is undecided, since the lowest states are too close to rank with confidence.", "Against the structure on which the magnetic orders were first compared, the lowest one's relaxation strains the crystal by up to 2.1% and shifts atoms by up to 0.12 Å."]}, "run_times": {"this_property": ["Our DFT code, r²SCAN single point with density of states (12 atoms, 320 k-points, 1,800-point k-mesh for the density of states, spin-polarised): 9.3 min on 16 vCPUs (Intel Xeon)."]}}